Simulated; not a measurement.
{"formula": "Pr2RuOsP2O2", "space_group": "P-4m2", "property": "band gap", "method": {"name": "HSE06, without phonons or spin–orbit coupling", "program": "our DFT code", "known_error": "In our tests HSE06 closed several narrow gaps, of up to 0.3 eV, and an optical one of 0.75 eV. A zero can also be false where the real crystal has a lower symmetry."}, "notes": ["The calculation keeps the crystal's symmetry, so it could miss a gap that needs orbitals or charges to order, or atoms to pair.", "The remaining notes are on the crystal's structure and ground state.", "Pr is calculated as trivalent, with its 4f electrons held in the core, so their moment and levels are left out. Its PAW file is pslibrary's, regenerated with an added f projector that was set by agreement with VASP.", "The ground state's values with spin–orbit coupling are our DFT code's without it, plus the changes that VASP finds in r²SCAN, since our DFT code can't add it with our PAW files that hold 4f electrons in the core."], "structure": {"cell": {"a": 4.043, "c": 8.382}, "sites": [["Pr", "2g", 0, 0.5, 0.3559], ["Ru", "1a", 0, 0, 0], ["Os", "1b", 0.5, 0.5, 0], ["P", "2g", 0, 0.5, 0.8613], ["O", "1c", 0.5, 0.5, 0.5], ["O", "1d", 0, 0, 0.5]], "relaxed_in": "r²SCAN", "starting_structure": "a calculated one from the Open Quantum Materials Database"}, "values": {"band_gap_eV": 0.0}, "ground_state": {"method": "r²SCAN", "program": "our DFT code", "energy_above_hull_meV_per_atom": 0, "band_gap_eV": 0.0, "band_gap_with_spin_orbit_eV": 0.0, "magnetic_order_without_4f_moments": "none"}, "run_times": {"this_property": ["Our DFT code, HSE06 single point with band energies (8 atoms, 128 k-points, bands at 1 k-point): 71 s on 16 vCPUs (Intel Xeon).", "Our DFT code, HSE06 single point (8 atoms, 128 k-points): 36 s on 16 vCPUs (Intel Xeon).", "Together these used 29 vCPU-minutes."]}}